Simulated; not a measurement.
{"material": "amorphous SiO₂/largely crystalline HfO₂ with an oxide layer of 75% Sc and 25% Ge", "family": "dipole layers between amorphous silica and largely crystalline hafnia", "design": {"dopant": "Ge", "codopant": "Sc", "share": 75}, "added_cations_1e14_per_cm2": {"Ge": 1.81, "Sc": 5.44}, "method": "Learned potentials made this structure. NEP89 quenched the two films, and PET-MAD relaxed them, and then, with every mass set to 25 u, melted the middle of the stack at 5000 K, held it at 3200 K for 4.5 ps, cooled it to 1400 K in 9 ps and then to 100 K, and relaxed it. r²SCAN at 500 eV (PAW, Γ point, dipole correction) then relaxed it for up to 12 steps, towards 0.12 eV/Å. Atoms tagged 0 stayed where the potentials put them, and those tagged 2 moved as one body. The undoped stacks' and crystalline oxides' values were calculated beforehand in the DFT code, with the same PAW files. A threshold shift is the vacuum step of a blank, which is the same stack with a layer of HfO₂, less this stack's.", "check_against_measurements": "This method missed its check: for six elements, differences between mean shifts were 0.32 V off, where 0.25 was allowed and predicting no change gives 0.44. That supports a large change's direction, and not its size. The other quantities are unchecked. No measured shift was compared for Ge. Measured with Sc alone, in other stacks: −0.05 V for a whole film of its oxide, with fixed charge taken out (Adachi et al., ECS Transactions 11(4), 157, 2007).", "limits": "There is no silicon channel, gate metal or fixed charge, and the layer was put at the interface by hand. The potentials have no explicit long-range electrostatics. PET-MAD's energies favour large dipoles more than r²SCAN's do, so it probably exaggerates differences between layers. The slab's free faces can set its gap. The melt's height is fixed by an assumed volume for each oxide, which the added thickness mostly repeats.", "note": "This is one small glass. Its step scatters from glass to glass by 0.6 to 1.2 V, depending on the layer, so only the mean of many is a prediction. A state's shares are as the DFT code divides it among the atoms, and another division would give other shares.", "zero_of_the_shifts": "The blank only adds HfO₂ to HfO₂, which should shift nothing, yet its vacuum step lies 0.26 ± 0.05 V from that of the stack with no layer, for an unknown cause. So the zero of these shifts is unsure by about that much, and those from the blank were mostly more negative than the measured ones. This layer's mean shift is negative from the blank and positive from the stack with no layer, so the calculation doesn't show which way it moves a threshold.", "threshold_shift_of_all_cells_V": {"mean": -0.05, "standard_error": 0.074, "cells": 128, "mean_from_the_stack_with_no_layer": 0.215}, "r2SCAN": {"vacuum_step_hafnia_less_silica_eV": -0.973, "slab_gap_eV": 4.419, "highest_filled_state_shares": {"O": 0.94, "Si": 0.0, "Hf": 0.05, "Ge": 0.0, "Sc": 0.0}, "lowest_empty_state_shares": {"O": 0.42, "Si": 0.0, "Hf": 0.54, "Ge": 0.01, "Sc": 0.03}, "threshold_shift_V": -0.881, "largest_force_left_eV_per_angstrom": 0.114, "dopants": {"Ge": {"effective_coordination_number": 4.0, "oxygen_bond_angstrom": 1.769, "share_of_its_oxygens_on_Si": 0.0, "share_of_its_oxygens_on_Hf": 0.75}, "Sc": {"effective_coordination_number": 5.17, "oxygen_bond_angstrom": 2.088, "share_of_its_oxygens_on_Si": 0.3, "share_of_its_oxygens_on_Hf": 0.7}}, "Si_O_Si_bridges": 43, "oxygens_on_one_Si": 10, "O_O_bonds": 0}, "structure_from_the_learned_potentials": {"cell_angstrom": [10.5, 10.5, 29.0], "elements": "O O O O O O O O O O Si O O Si O Si O Si Si Si O O Si O Si Si O O O O O O O O O Si Si Si Si O O O O Si Si Si Si O O O O O O Si O Si Si Si O Si Si O O O Si O O O O O O O Hf O O Hf O O O Hf Hf O Hf O Hf Hf Hf Hf O Hf O O Hf O O O Hf Hf Hf O O O O O O O O O O O O Hf Hf O Hf Hf O O O Hf O O Hf O O O O O Hf O O O O O O Hf O O Hf O O O O Hf O O Ge O O O O O O Sc O Ge Sc Sc O O O Sc Sc Sc O", "tags": "000000101001100110010111001110000001011111110011010100101011101010111111111211222211112211212122112222211112221211221211111121212122122122112222111111111111111111111", "positions_angstrom": [[5.554, 1.892, 6.329], [6.562, 4.452, 5.821], [10.26, 9.547, 7.766], [0.335, 1.472, 8.885], [4.855, 10.169, 7.693], [3.696, 0.195, 5.353], [8.077, 4.032, 9.97], [0.95, 10.071, 5.44], [2.84, 8.432, 13.261], [6.982, 8.707, 7.794], [5.445, 3.518, 6.623], [2.748, 6.428, 14.909], [4.418, 1.091, 11.638], [2.313, 3.588, 6.257], [0.058, 5.784, 8.032], [3.37, 7.231, 9.496], [1.351, 5.316, 12.881], [0.138, 5.9, 6.417], [1.889, 1.726, 8.489], [4.029, 7.958, 12.267], [4.656, 7.613, 8.598], [1.929, 7.271, 8.817], [1.304, 5.89, 14.394], [8.848, 0.038, 9.838], [2.177, 0.62, 5.813], [10.296, 10.442, 9.095], [7.66, 3.814, 12.667], [1.486, 0.46, 13.403], [10.082, 3.644, 11.712], [8.821, 9.131, 5.736], [3.919, 3.954, 6.165], [5.776, 3.847, 8.213], [0.394, 7.495, 6.068], [2.238, 0.575, 7.421], [6.264, 9.827, 5.553], [5.537, 10.376, 11.473], [7.304, 8.705, 6.181], [3.552, 2.402, 11.092], [0.668, 6.379, 9.353], [10.042, 7.323, 9.992], [8.251, 8.586, 11.49], [6.153, 5.559, 10.204], [3.262, 8.198, 10.819], [1.085, 4.264, 11.675], [7.601, 5.665, 6.263], [6.919, 4.729, 9.017], [8.471, 10.22, 11.408], [5.182, 9.094, 12.429], [7.612, 5.646, 7.886], [3.604, 5.708, 9.957], [9.173, 5.46, 5.816], [9.351, 2.905, 14.55], [2.057, 3.175, 7.804], [10.387, 9.056, 6.224], [0.87, 9.875, 10.213], [5.102, 0.3, 6.209], [4.766, 5.29, 10.992], [5.566, 8.991, 8.559], [1.098, 5.167, 10.328], [7.912, 3.604, 14.274], [8.627, 4.366, 11.488], [7.103, 7.134, 5.726], [4.58, 3.688, 11.24], [1.957, 2.213, 5.39], [9.39, 7.437, 11.477], [1.336, 4.87, 5.907], [5.652, 9.68, 10.005], [7.972, 5.102, 15.045], [2.178, 3.047, 11.763], [8.797, 5.964, 11.789], [2.99, 1.805, 9.687], [7.037, 0.407, 11.799], [1.23, 2.661, 18.25], [10.014, 1.413, 18.096], [5.182, 7.737, 16.2], [1.331, 7.006, 22.115], [1.388, 9.447, 19.615], [4.87, 4.178, 19.496], [8.33, 5.64, 23.591], [10.081, 4.341, 23.22], [4.833, 1.756, 22.118], [4.833, 5.637, 23.587], [10.216, 5.36, 19.485], [8.287, 1.212, 19.972], [10.357, 1.128, 14.32], [6.514, 6.216, 16.159], [6.579, 9.589, 23.217], [6.583, 4.344, 23.218], [3.822, 2.722, 15.722], [6.351, 0.365, 19.529], [6.579, 8.117, 21.825], [8.369, 4.097, 19.866], [1.33, 1.755, 22.119], [10.013, 3.905, 17.796], [1.329, 8.446, 23.64], [8.329, 0.388, 23.594], [4.881, 7.962, 18.403], [10.224, 0.067, 19.547], [10.079, 9.591, 23.218], [3.082, 2.866, 21.833], [10.081, 2.867, 21.832], [8.328, 8.446, 23.637], [4.834, 3.197, 23.644], [1.411, 8.544, 16.333], [1.348, 6.656, 19.992], [4.816, 6.705, 20.032], [2.692, 3.988, 17.844], [4.827, 0.387, 23.59], [10.081, 8.116, 21.828], [3.081, 8.118, 21.828], [2.77, 1.263, 17.826], [8.33, 7.005, 22.112], [3.121, 5.2, 19.505], [3.642, 10.399, 15.391], [4.83, 7.005, 22.113], [3.082, 4.341, 23.22], [1.328, 1.456, 19.952], [1.331, 5.636, 23.588], [9.549, 10.148, 15.215], [6.536, 5.127, 19.547], [8.345, 7.309, 16.663], [1.248, 4.082, 19.786], [1.23, 9.52, 12.125], [3.306, 9.112, 17.924], [8.332, 3.198, 23.644], [9.617, 9.022, 18.299], [10.078, 5.588, 21.632], [0.036, 6.419, 17.764], [8.331, 1.754, 22.12], [4.741, 1.448, 19.999], [1.33, 3.194, 23.647], [3.073, 0.339, 21.633], [6.681, 1.584, 17.911], [3.081, 5.59, 21.633], [10.076, 0.338, 21.634], [3.124, 0.073, 19.462], [4.83, 8.445, 23.641], [6.578, 0.339, 21.633], [8.374, 2.693, 18.409], [4.831, 9.474, 19.803], [1.328, 0.386, 23.592], [6.582, 5.589, 21.63], [6.583, 2.868, 21.83], [3.079, 9.592, 23.218], [6.762, 2.715, 14.939], [1.168, 1.748, 15.865], [8.213, 7.91, 18.365], [4.629, 6.405, 12.23], [7.145, 4.16, 17.601], [8.468, 6.827, 19.784], [6.467, 6.564, 18.129], [5.135, 4.871, 16.014], [3.244, 6.54, 17.972], [1.578, 7.874, 18.261], [9.68, 0.182, 12.395], [2.857, 1.28, 15.988], [9.834, 5.26, 16.194], [3.245, 8.487, 15.499], [0.078, 7.959, 12.447], [10.467, 6.727, 14.824], [1.124, 4.61, 15.433], [10.028, 8.454, 15.949], [5.732, 2.935, 16.519], [3.146, 4.737, 16.11], [6.887, 9.055, 18.557]]}, "structure_after_r2SCAN": {"cell_angstrom": [10.5, 10.5, 29.0], "elements": "O O O O O O O O O O Si O O Si O Si O Si Si Si O O Si O Si Si O O O O O O O O O Si Si Si Si O O O O Si Si Si Si O O O O O O Si O Si Si Si O Si Si O O O Si O O O O O O O Hf O O Hf O O O Hf Hf O Hf O Hf Hf Hf Hf O Hf O O Hf O O O Hf Hf Hf O O O O O O O O O O O O Hf Hf O Hf Hf O O O Hf O O Hf O O O O O Hf O O O O O O Hf O O Hf O O O O Hf O O Ge O O O O O O Sc O Ge Sc Sc O O O Sc Sc Sc O", "tags": "000000101001100110010111001110000001011111110011010100101011101010111111111211222211112211212122112222211112221211221211111121212122122122112222111111111111111111111", "positions_angstrom": [[5.554, 1.892, 6.329], [6.562, 4.452, 5.821], [10.26, 9.547, 7.766], [0.335, 1.472, 8.885], [4.855, 10.169, 7.693], [3.696, 0.195, 5.353], [8.079, 3.93, 9.853], [0.95, 10.071, 5.44], [2.676, 8.015, 13.219], [6.982, 8.707, 7.794], [5.445, 3.518, 6.623], [2.494, 5.817, 14.856], [4.434, 0.986, 11.635], [2.313, 3.588, 6.257], [0.058, 5.784, 8.032], [3.403, 7.156, 9.48], [1.28, 5.094, 12.647], [0.138, 5.9, 6.417], [1.889, 1.726, 8.489], [3.954, 7.794, 12.278], [4.656, 7.613, 8.598], [1.97, 7.116, 8.798], [1.107, 5.273, 14.241], [8.814, -0.027, 9.799], [2.177, 0.62, 5.813], [10.296, 10.442, 9.095], [7.6, 3.347, 12.428], [1.378, 0.026, 13.419], [10.05, 3.404, 11.568], [8.821, 9.131, 5.736], [3.919, 3.954, 6.165], [5.776, 3.847, 8.213], [0.394, 7.495, 6.068], [2.238, 0.575, 7.421], [6.264, 9.827, 5.553], [5.497, 10.235, 11.516], [7.304, 8.705, 6.181], [3.567, 2.268, 11.074], [0.78, 6.156, 9.368], [10.299, 7.047, 10.267], [8.232, 8.334, 11.299], [6.18, 5.489, 10.252], [3.231, 8.092, 10.815], [1.067, 3.974, 11.514], [7.601, 5.665, 6.263], [6.919, 4.729, 9.017], [8.416, 9.977, 11.31], [5.046, 8.982, 12.466], [7.612, 5.646, 7.886], [3.66, 5.635, 9.926], [9.173, 5.46, 5.816], [9.132, 2.369, 14.456], [2.057, 3.175, 7.804], [10.387, 9.056, 6.224], [0.816, 9.788, 10.213], [5.102, 0.3, 6.209], [4.772, 5.184, 10.99], [5.566, 8.991, 8.559], [1.204, 4.792, 10.124], [7.665, 2.96, 14.017], [8.589, 4.109, 11.399], [7.103, 7.134, 5.726], [4.54, 3.595, 11.239], [1.957, 2.213, 5.39], [9.336, 7.166, 11.571], [1.336, 4.87, 5.907], [5.633, 9.594, 10.032], [7.673, 4.392, 14.842], [2.152, 2.776, 11.749], [8.684, 5.699, 11.813], [3.045, 1.739, 9.632], [7.028, 0.161, 11.836], [0.904, 1.661, 18.01], [9.706, 0.393, 17.853], [4.851, 7.001, 15.985], [0.991, 5.912, 21.846], [1.076, 8.415, 19.358], [4.517, 3.165, 19.149], [7.991, 4.546, 23.322], [9.741, 3.247, 22.951], [4.494, 0.663, 21.85], [4.494, 4.543, 23.319], [9.865, 4.302, 19.211], [7.955, 0.16, 19.709], [10.131, 0.568, 14.266], [6.188, 5.542, 15.804], [6.239, 8.495, 22.948], [6.244, 3.25, 22.949], [3.58, 1.984, 15.514], [6.027, -0.645, 19.244], [6.24, 7.023, 21.557], [8.036, 3.05, 19.624], [0.99, 0.661, 21.851], [9.675, 2.895, 17.519], [0.99, 7.352, 23.372], [7.989, -0.706, 23.326], [4.563, 6.963, 18.177], [9.91, -0.951, 19.302], [9.739, 8.497, 22.95], [2.742, 1.772, 21.565], [9.741, 1.773, 21.563], [7.988, 7.352, 23.369], [4.495, 2.103, 23.376], [0.972, 7.783, 16.15], [1.008, 5.614, 19.71], [4.505, 5.652, 19.753], [2.257, 3.094, 17.552], [4.488, -0.706, 23.321], [9.741, 7.022, 21.559], [2.741, 7.024, 21.559], [2.53, 0.363, 17.63], [7.991, 5.911, 21.844], [2.767, 4.18, 19.234], [3.442, 9.687, 15.256], [4.49, 5.911, 21.845], [2.742, 3.247, 22.952], [1.008, 0.403, 19.702], [0.992, 4.542, 23.32], [9.282, 9.562, 15.049], [6.198, 4.096, 19.22], [7.974, 6.6, 16.353], [0.899, 3.042, 19.567], [1.127, 9.166, 12.096], [2.967, 8.114, 17.644], [7.992, 2.104, 23.376], [9.332, 7.997, 18.104], [9.738, 4.494, 21.364], [-0.34, 5.395, 17.497], [7.991, 0.66, 21.851], [4.42, 0.416, 19.742], [0.99, 2.101, 23.379], [2.734, -0.755, 21.365], [6.378, 0.557, 17.606], [2.741, 4.496, 21.365], [9.737, -0.755, 21.366], [2.792, -0.93, 19.197], [4.491, 7.351, 23.372], [6.238, -0.755, 21.365], [8.055, 1.654, 18.165], [4.483, 8.457, 19.54], [0.988, -0.708, 23.324], [6.243, 4.495, 21.362], [6.244, 1.774, 21.562], [2.74, 8.498, 22.95], [6.528, 1.969, 14.523], [0.926, 1.072, 15.825], [7.915, 6.922, 18.109], [4.631, 6.277, 12.235], [6.824, 3.102, 17.401], [8.117, 5.77, 19.484], [6.15, 5.568, 17.792], [4.928, 4.072, 15.766], [2.923, 5.552, 17.698], [1.151, 6.88, 18.003], [9.612, -0.119, 12.323], [2.63, 0.559, 15.81], [9.628, 4.24, 15.86], [2.92, 7.808, 15.485], [-0.166, 7.762, 12.706], [10.164, 5.895, 14.648], [0.992, 3.839, 15.045], [9.649, 7.717, 15.579], [5.52, 2.071, 16.182], [2.923, 4.034, 15.969], [6.572, 8.028, 18.389]]}, "run_times": ["melt and quench of 2 cells with the learned potential PET-MAD, 64 runs (165 atoms): 1,991 to 5,880 s each on 4 vCPUs (AMD EPYC, Intel Xeon).", "r²SCAN relaxation, 128 runs (165 atoms): 129 to 1,307 s each on 16 vCPUs (AMD EPYC, Intel Xeon).", "HSE06 single point, 4 runs (165 atoms): 437 to 1,139 s each on 16 vCPUs (AMD EPYC, Intel Xeon)."]}